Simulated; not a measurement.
{"property": "adsorption energy", "adsorbate": "RuCp2", "adsorbate_name": "bis(cyclopentadienyl)ruthenium", "adsorbate_formula": "C10H10Ru", "surface": "α-quartz SiO₂(0001) with 9.7 geminal silanols per nm²", "series": ["Adsorption of the compounds MCp2 on α-quartz SiO₂(0001) with 9.7 geminal silanols per nm², changing the central atom M", "Adsorption of RuCp2 on hydroxylated SiO₂, changing its form and face", "Adsorption of RuCp2 on α-quartz SiO₂(0001), changing how the surface is ended"], "definition": "The energy of the slab with one adsorbate, less those of the relaxed clean slab and the free adsorbate, so that a negative one means binding. It has no zero-point, thermal or spin–orbit term.", "method": "Plane-wave PAW DFT, with a dipole correction and Gaussian smearing of 0.01 eV, extrapolated to none. r²SCAN+rVV10 relaxed the slabs at a cutoff of 570 eV with the Γ point. rev-vdW-DF2, RPBE-D3, HSE06-D3 and ωB97M-V are self-consistent single points on those structures, at 510 eV (570 for ωB97M-V). D3 is the dftd3 library's, with zero damping for RPBE and Becke–Johnson damping for HSE06. The free adsorbate is in a box, at Γ, relaxed from a conformer that the learned potential OrbMol chose. The DFT code's cutoffs are the middle of a smooth edge, and its single points have its search for lower electronic states. The slab's runs have no spin, and that with the adsorbate was tested for a magnetic state.", "slab": "The slab was cut from the bulk crystal, with five planes of Si. Its lowest layers are held at the bulk's places, and their cut bonds are capped with OH. Its top was annealed with the learned potential PET-MAD-S 1.6, and r²SCAN+rVV10 then chose among several forms. Its cell has 35 Si, 84 O and 28 H, and one adsorbate on one side, which is 0.70 per nm².", "search": "The learned potential PET-MAD with D3 and another learned potential proposed poses from 240 starts and 48 further moves. DFT took a few steps in 14 trials, and went on to relax 3. The search was for the whole molecule, and didn't look for its reactions, whose products may lie much lower. A further search with PET-MAD, from 80 more starts, let the molecule's ligands slip on its metal, and DFT's trials include its best whole poses. Starts were put in contact, so a barrier may lie between the gas and a structure here.", "known_errors": "Against 14 measured energies of small molecules on hydroxylated silica, r²SCAN+rVV10 failed our check. It missed them by 0.51 eV on average (95% of their mean), mostly binding too strongly, and changes between like cases by 0.30 eV (326%). The other methods' errors in the energies were 83% in rev-vdW-DF2, 78% in RPBE-D3, 101% in HSE06-D3 and 93% in ωB97M-V. All but one of those cases set a powder against the best site of a small patch of glass, which has deep hollows and strained Si. They leave out additions across a Si–O bond, by a rule made after the first results. On quartz, the one crystal, r²SCAN+rVV10's error was 5%. None of those adsorbates had Ru. In 76 adsorptions of molecules on silicon and, less often, its oxide and nitride, mostly weak ones, the mean differences from our values corrected to CCSD(T) were 8% (0.05 eV) for r²SCAN+rVV10, 10% for rev-vdW-DF2, 12% for ωB97M-V, 15% for RPBE-D3 and 17% for HSE06-D3. In 70 random cases, two searches that were at least as thorough as this one differed by over 0.05 eV in five (by up to 1.2 eV, or about 50%), and in a sixth only one of them found a minimum with the molecule whole. So a lower structure is missed in a few per cent or more. In 25 cases, 1.3 to 2 times the area moved the energy by 0.02 eV on average (1%), and 0.19 at most. In 27 cases on nine crystalline faces, a slab half as thick again moved it by 0.01 eV on average (1%) and 0.08 at most, but on rutile TiO₂(110) the thickness moved it by up to 0.3 eV (12%).", "adsorption_energy_eV": {"r²SCAN+rVV10": -0.59, "rev-vdW-DF2": -0.47, "RPBE-D3": -0.49, "HSE06-D3": -0.57, "ωB97M-V": -0.61}, "agreement": "The 5 functionals agree on the sign. They span 0.14 eV, or 24% of r²SCAN+rVV10's value.", "log10_of_the_desorption_rate_per_s": {"about": "Only an estimate, which takes the binding energy for the barrier. Its prefactor of 1e16 per second is assumed, and could be off by two or three powers of ten. Each 0.1 eV of error in the energy is about another, and r²SCAN+rVV10 mostly binds too strongly, so the true rate is probably higher, and may lie outside the range. A reaction may come first.", "150 °C": {"r²SCAN+rVV10": 9, "range_over_the_functionals": [9, 10]}, "300 °C": {"r²SCAN+rVV10": 11, "range_over_the_functionals": [11, 12]}}, "in_r²SCAN+rVV10": {"geometry": {"about": "A bond here is a distance within 0.4 Å of the sum of two covalent radii, or 0.3 Å with H.", "binding": "No atom of it is within bonding distance of the surface, and it has no ordinary hydrogen bond.", "pair_that_comes_nearest_to_a_bond_ang": {"adsorbate Ru to surface H": 2.55}, "height_of_its_lowest_C_over_the_outermost_O_ang": 2.06, "its_most_changed_bonds_free_and_adsorbed_ang": {"Ru–C": [[2.177, 2.193], [2.177, 2.192], [2.177, 2.191], [2.178, 2.19]]}, "largest_move_in_the_slab_but_for_H_ang": {"O": 0.32}, "shortest_distance_to_its_periodic_images_ang": 7.27}, "parts_of_the_energy_eV": {"straining_the_slab": 0.21, "straining_the_adsorbate": 0.02, "joining_the_two_in_those_shapes": -0.82}, "rVV10's_term_within_the_whole_eV": -0.42, "bader_charges_e": {"net_on_the_adsorbate's_atoms": 0.06}, "dipole_of_the_free_adsorbate_debye": 0.0, "shift_of_the_vacuum_level_on_adsorption_eV": -0.5, "structure": {"about": "In Å, from the slab's nearest atom, with z along the outward normal.", "cell_ang": [[12.878, 0.0, 0.0], [-6.439, 11.153, 0.0], [0.0, 0.0, 30.0]], "adsorbate": ["Ru -1.03 -0.19 2.32", "C -2.53 1.38 2.07", "C -1.42 1.67 1.21", "C -0.26 1.84 2.03", "C -0.66 1.67 3.39", "C -2.06 1.39 3.41", "H -3.54 1.21 1.74", "H -1.46 1.75 0.14", "H 0.73 2.08 1.68", "H -0.01 1.75 4.25", "H -2.65 1.20 4.29", "C -0.79 -2.00 1.12", "C -1.89 -2.17 2.02", "C -1.38 -2.07 3.35", "C 0.03 -1.84 3.27", "C 0.39 -1.80 1.89", "H -0.87 -2.06 0.04", "H -2.91 -2.36 1.74", "H -1.95 -2.15 4.26", "H 0.70 -1.72 4.11", "H 1.39 -1.66 1.50"], "nearest_atoms_of_the_slab": ["H 0.00 0.00 0.00", "H 0.76 1.94 -0.93", "O -1.25 -2.99 -2.29", "O -2.17 1.73 -2.32", "O 0.58 0.30 -0.74", "O 1.97 -2.00 -1.09", "O -3.46 -3.11 -0.81", "H -3.27 -1.29 -0.98", "H 1.57 -2.88 -0.96", "O -4.34 1.80 -0.85", "O -2.83 -0.45 -1.17", "O 1.10 2.85 -1.10", "Si -3.45 0.86 -1.86", "H 0.26 -4.78 -0.83", "Si -2.49 -3.93 -1.84", "Si 1.28 -0.72 -1.80", "H -1.57 4.76 -0.81", "H -4.41 -3.31 -0.88", "H -5.30 1.62 -0.86", "H -3.98 3.53 -0.95", "O 1.22 -4.59 -0.83", "O 0.27 -1.04 -3.02", "O -1.72 -5.18 -1.15", "O -0.61 4.96 -0.81", "H 3.95 -1.63 -0.83", "Si 0.31 4.06 -1.82", "H 2.99 3.18 -0.88", "O -3.57 4.40 -1.12"]}}, "orbital_levels_from_the_vacuum_eV": {"about": "A thin slab's edges differ from a thick crystal's, and may be those of either face. An empty level within 1.2 eV of the vacuum is left out.", "r²SCAN+rVV10": {"clean_slab_over_the_whole_zone": {"highest_filled": -8.37, "lowest_empty": -1.91}, "free_adsorbate": {"highest_filled": -4.82}, "with_the_adsorbate_on_the_mesh": {"highest_filled": -4.94, "lowest_empty": -1.4, "shares_of_those_on_the_adsorbate": [0.99, 0.02]}}, "HSE06": {"clean_slab_over_the_whole_zone": {"highest_filled": -9.29, "lowest_empty": -1.64}, "free_adsorbate": {"highest_filled": -5.63}, "with_the_adsorbate_on_the_mesh": {"highest_filled": -5.7, "shares_of_those_on_the_adsorbate": [0.99]}}}, "runs_below": "They are those on the slab with its adsorbate, and any that ran out of memory. The references' had like inputs, and are left out with their warnings. The first steps were stopped after six on purpose, which the DFT code can call a failure.", "run_times": ["relaxations with a learned potential, and not DFT (168 atoms): 53 s on one shared H100.", "search for poses with the learned potential PET-MAD-S 1.6.0 and D3, 2 runs (168 atoms): 2,281 to 2,484 s each on 16 vCPUs (AMD EPYC).", "r²SCAN+rVV10 first steps from several poses in the DFT code, 4 runs (168 atoms): 259 to 513 s each on 8 vCPUs (AMD EPYC).", "r²SCAN+rVV10 relaxation, 4 runs (168 atoms): 43 to 286 s each on 8 vCPUs (AMD EPYC).", "r²SCAN+rVV10 single point (168 atoms): 281 s on 8 vCPUs (AMD EPYC).", "rev-vdW-DF2 and RPBE single points (168 atoms): 55 s on 8 vCPUs (AMD EPYC).", "HSE06 single point (168 atoms): 17 s on one H200.", "ωB97M-V single point (168 atoms): 26 s on one H200."]}